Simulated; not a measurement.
{"film": "Rh", "face": "Rh(211)", "precursor": "Rh(acac)3", "co_reactants": ["H2"], "abbreviations": {"Hacac": "acetylacetone (enol), C5H8O2", "acac": "acetylacetonate, C5H7O2"}, "about": "A calculated cycle of thermal atomic layer deposition (ALD), in growth on one face of the film itself, so it says nothing of nucleation on another material. Its values are calculated, and use a measurement only where they say so. The precursor and the process may never have been tried, and volatility wasn't calculated. * marks an adsorbed species, (g) a gas and (s) a solid. Formulas show which atoms are joined, and no multiple bonds.", "caveat": "In rev-vdW-DF2's tests of this slab with Cl, CO and an adatom, a finer k-mesh than the energies' moved an energy of adsorption by up to 0.02 eV (1.3%), a wider cell (where the site was the same) by 0.006 eV (0.4%), and more held layers by 0.03 eV (1.7%), where the percentages are of those energies' mean size. The clean slab has no moment in rev-vdW-DF2, but r²SCAN+rVV10 has a magnetic state that is 2 meV an atom lower, which isn't used.", "series": ["Thermal ALD on Rh(211) with H2, in which the metal's precursor changes", "Thermal ALD on Rh(211) from Rh(acac)3, in which the co-reactant changes", "Thermal ALD from Rh(acac)3 and H2, in which the film or its face changes"], "conditions": "Rh(acac)3 at 10 Pa for 2 s, then H2 at 100 Pa for 10 s, each followed by 5 s in vacuum.", "method": {"slab": "The slab was cut from the crystal at rev-vdW-DF2's lattice (a = 3.811 Å), and is 8.4 Å thick, with its lowest 50% of atoms held. It has (111) terraces three atoms wide, between (100) steps.", "dft": "Plane-wave PAW DFT in our DFT code. Each adsorbed fragment and each step was calculated alone on a slab about 11 to 14 Å wide. Learned potentials proposed poses and paths, and rev-vdW-DF2 gave the structures and the adsorbates' harmonic vibrations. r²SCAN+rVV10, optB88-vdW and RPBE are single points on those. optB88-vdW is close kin to rev-vdW-DF2, so their agreement shows little. RPBE has no dispersion, and can leave a molecule unbound on those structures, which acts as a false barrier to its landing, so its kinetics means little for bulky precursors. r²SCAN+rVV10 would make this slab a magnet, so for states with a moment it ran without spin, and rev-vdW-DF2's change with spin was added. ", "network": "The steps were listed by rule: the loss of each ligand, the scissions of small fragments, chosen transfers of H and of ligands, and the ways to volatile products. A step outside that list may be faster. A metal complex or silane that any of our cycles doses is taken only in the pose in which it lands, even where a step makes it on the face. Some have a form that is lower by 0.2 to about 2 eV, so such a step can be far too slow. A larger ligand breaks down only by the one or two routes that a rough search with the learned potential PET-MAD found easiest, and takes H in one order. That choice matters: for one Ru precursor, adding other cycles' carbon fragments cut the growth 7 to 600 times, and the precursor's own deposition thousands of times.", "rates": "Harmonic transition-state theory, on the adsorbates' own modes less a saddle's lowest, with those under 50 cm⁻¹ raised to that, and ideal gases with their full entropy. There's no tunnelling, and equivalent paths count once. Diffusion and a molecule's landing in its adsorbed state are assumed to have no barrier. An atom joins or leaves a solid, with no barrier, as a bare adatom. On a flat face a lone one usually lies well above the solid, so the last ligand may leave more easily at a real step or island. A metal atom can also do so with one of the face's O, as at a kink, and in a further run with one halogen. Either can give etching, which may or may not be real. Where DFT's layers of a compound film's own elements, or of Al or Zn, gather into islands, atoms also pass straight between those and the solids, which can speed etching as well as growth, though a step's values are a lone adatom's. Other atoms first have to leave theirs.", "simulation": "Our own mean-field rate equations, with 15 sites a nm² and nothing fitted to measurements, ran from the clean face for up to 100 cycles. Residues can go on building up for thousands, so even a growth that isn't marked as still changing may later fall, or stop. By-products never return, one with a metal, Si or B but no C or H leaves no faster than its vapour pressure in that functional allows (where it isn't also a reactant, and the calculated solids and 100 Pa of O2 can make it up; RPBE's is often many powers of ten above the others', and can give false etching), and the face keeps its structure. In a cycle, residues stay on top and block the face, and a solid that their chemical potentials favour is only noted. The precursor was also run by itself, on the steps that all its cycles on this face share, and once more with its metal's carbides, nitrides, oxides and phosphides free to grow and one atomic layer of the film within reach. Any carbon of its own can also become graphite, with no barrier, in a third such run, and in no other. In those three its own O, and its N except on a nitride, are crowded as its other fragments are. No other solid has a surface of its own, so the model can miss the growth of an oxide that ends a real window. The cycles ended sooner only where they repeated exactly, or were very slow to integrate. Any others are marked as still changing if their deposit varied by over 5% plus 0.005 atoms a nm² in the last 30, unless they swing. A swing's mean can depend on the time steps. Bare foreign adatoms that are under 1e-20 a site name no solid, unless the face also holds islands of them, or bare carbon chains.", "crowding": "A fragment's binding weakens as in DFT's layers of it, or of one with the same two or more atoms other than H, and steeply beyond the densest, which a small cell can make too sharp for a large ligand. Any other, and NH3, is raised by the layer's spreading pressure times its van der Waals footprint, and if it's volatile by at most its binding. Any attraction in DFT's layers is left out, unless single atoms gather into islands. A gas with a calculated vapour pressure counts as volatile above 1e-4 Pa, a sharp switch that can itself start or stop the growth. Only this cycle's own layers lend their curves, so another cycle on this face may crowd the same fragment differently. A molecule that may lie on top of the layer takes almost no room, so one that evaporates slowly can pile up past a layer. A metal complex's saddle is raised as its reactants are, and any other by the mean of its two sides. There are no hydrogen bonds between unlike species, so NH3 and H2O are hindered too much. In 5678 of our rev-vdW-DF2 calculations of a fragment or a saddle in a layer of another, made after this rule was chosen, the mean rise was 0.52 eV, and 0.80 eV by this rule, whose mean error was 0.50 eV (77% of the rises' mean size). 40% of those layers were of O, CO, Cl or F, and 75% on pure metals. A full layer can jam, since a step's products need their whole size in it, which can give a false lack of growth. Growth can be very sensitive to those sizes: making one residue 7% smaller cut one cycle's a hundredfold, and giving fragments that differ only in H their own sizes, in place of one, moved some onsets by over 200 K, in several functionals alike. The model also assumes that H crowds only H, that bare metal atoms crowd only each other, that a co-reactant's own O, N, halogen, Si, B, Al or Zn species crowd only each other (but for O beside a halide or oxide precursor), and that all the rest crowd each other. In DFT's layers those groups do crowd each other. The assumption stands in for a real layer's defects and for reactions on top of it, so the groups' amounts can add up to more than a real face holds. One further run has a single group. Where a layer was calculated in two cells, and its lone fragment binds more strongly in the wider one than in the narrower, that gain is left out, as is any smaller repulsion."}, "checks_against_measurements": ["This model missed our pass mark against published processes (70% of each outcome right, and temperatures within 50 K, better than guessing their median and 75% in order). So did an earlier version, whose cases guided its changes. It ran at its own doses, on flat faces, and is fitted to no case, but wasn't built blind to any. Growth counted, self-limited or not, at any temperature that the paper tried, unless one foreign solid stayed favoured. The figures are rev-vdW-DF2's. Its new cases are too few for a pass. Of 6 processes that grew the metal, it grew it in 3, but all of those are just old cases with one more dose. In 6 that grew an oxide or a nitride, it grew no metal, but nothing else either. For 7 precursors, its temperatures of decomposition were a mean 219 K from the published ones (42% of the absolute temperature; +162 K with its sign), or 120 K (23%; +40 K) if their carbon can become graphite, against 85 K for guessing their median. Many of the published ones are only upper bounds, and one is disputed. On the old cases, which are no test of the changes, it grew the metal in 19 of the 24 that did (RPBE in 4, and rev-vdW-DF2 in 2 if every adsorbate crowds every other), and wrongly in 3 of the 11 that didn't. It was off by 78 K (16%; +58 K) in 18 lowest reported temperatures of growth, against 47 K for guessing, and by 267 K (50%; +255 K) in 8 of decomposition, or 126 K (24%; +37 K) with graphite, against 86 K. Temperatures outside 50 to 650 °C count as those ends, and without graphite 9 of the 15 precursors didn't decompose below 650 °C. Most of the processes that grew the metal burn the ligands of Ru, Rh or Ir, and none confirms the model's growth from a chloride, or of a silicide or an aluminide.", "Against the tabulated enthalpies of 26 whole reactions of 12 precursors (halides, carbonyls and RuO₄), for each molecule of precursor, the mean absolute error was 1.57 eV (47% of the mean size) in rev-vdW-DF2, 1.59 (47%) in r²SCAN+rVV10, 1.94 (57%) in optB88-vdW and 1.76 (52%) in RPBE. Every one was too far uphill in every method, so the methods' spread doesn't show this error. VASP repeated three of them in all but RPBE, and was a further 0.05 to 0.36 eV uphill (2% to 13% of the error). In rev-vdW-DF2, 93 differences between them of over 0.3 eV (5.1 on average) were 15% off, and 95% had the right sign. So rev-vdW-DF2 missed our pass mark (0.5 eV and 15%). For 3 that burn two precursors' ligands, the mean absolute error was 5.53 eV (8.9% of the mean size) in rev-vdW-DF2, 4.46 (7.1%) in r²SCAN+rVV10, 5.67 (9.1%) in optB88-vdW and 4.88 (7.8%) in RPBE. So rev-vdW-DF2 missed our pass mark (the same).", "Against 15 barriers of small molecules on Ru, Rh, Ir and NiAl, derived from measurements (three are those of functionals that match molecular beams, one of them RPBE), the mean absolute error was 0.41 eV (46% of the mean size) in rev-vdW-DF2, 0.50 (55%) in r²SCAN+rVV10, 0.35 (39%) in optB88-vdW and 0.16 (18%) in RPBE. On average rev-vdW-DF2 put the 7 from the gas 0.56 eV (77%) too low, the 5 splittings on the surface 0.29 eV (31%) too low and the 3 recombinations 0.28 eV (22%) too high. In rev-vdW-DF2, 29 differences between them of over 0.2 eV (0.87 on average) were 58% off, and 86% had the right sign. So rev-vdW-DF2 missed our pass mark (0.2 eV and 25%, with differences under 50% off and 85% right in sign). RPBE met it. Trends between faces are barely tested. No measured case had a halogen, a precursor or a large ligand, or was on Mo or a silicide.", "Against 9 binding energies of H, O and small molecules on Ru, Rh and Ir, derived from measurements, the mean absolute error was 0.33 eV (29% of the mean size) in rev-vdW-DF2, 0.49 (43%) in r²SCAN+rVV10, 0.33 (29%) in optB88-vdW and 0.29 (25%) in RPBE. In rev-vdW-DF2, all of them were too strong. RPBE's error is mostly that of NH₃ and two alkanes, which it binds too weakly or not at all. In rev-vdW-DF2, 7 differences between them of over 0.2 eV (0.61 on average) were 25% off, and 100% had the right sign. So rev-vdW-DF2 missed our pass mark (0.2 eV and 25%, with differences under 50% off and 85% right in sign). Trends between faces are barely tested. No measured case had a halogen, a precursor or a large ligand, or was on Mo or a compound."], "this_network": {"fragments": 56, "steps": {"with a saddle": 81, "with no saddle on their lowest proposed path": 1, "with an estimated top": 1}, "layers": 11}, "how_steps_are_given": "Each functional's list is the reaction energy and the barrier (electronic, in eV), and log10 of the rate constant per second at 200, 300 and 400 °C. All are for the bare face, and count from reactants that lie apart, so crowding changes them. A rate is the constant times each reactant's coverage, and a landing's is for one site at its dose's pressure. The bonds and the prefactor are rev-vdW-DF2's, and the prefactor goes with the electronic barrier at 300 °C. The lists of fastest steps rank only scissions, chosen transfers and desorption, and not additions or most other reverse steps, which may be faster.", "cycle": {"simulation": "rev-vdW-DF2's at 300 °C", "outcome": "self-limited growth", "its last cycle's balance for each Rh atom, to two figures, without traces but with side reactions, which an endless supply of gas can make huge": "Rh(acac)3(g) + 7.5 H2(g) → Rh(s) + 6 CO(g) + 9 CH4(g)", "route": "One closed route along that cycle's net flows, for one unit of Rh. Others run beside it, so its net reaction needn't be the balance.", "net": {"reaction": "Rh(acac)3(g) + 15/2 H2(g) → Rh(s) + 6 CO(g) + 9 CH4(g)", "electronic energy, and free energy at 200, 300 and 400 °C with each gas at 1 bar, in eV": {"rev-vdW-DF2": [-0.21, -5.34, -6.47, -7.57], "r²SCAN+rVV10": [-0.22, -5.35, -6.48, -7.57], "optB88-vdW": [-0.34, -5.47, -6.61, -7.7], "RPBE": [-3.34, -8.47, -9.61, -10.7]}, "agreement": "The functionals agree on the sign at 300 °C, where they differ by up to 3.14 eV, or 43% of its mean size.", "by_other_methods": {"about": "Enthalpy at 298 K, partly from measurement. The gases and the solid's free atoms are in each method, in Gaussians, with rev-vdW-DF2's vibrations. The atoms condense by their elements' measured enthalpies of sublimation (CRC Handbook, 2000), and a compound forms from its elements in rev-vdW-DF2. It has no spin–orbit coupling, whose lowering of a heavy atom would put deposition further downhill. No rate or simulation uses it. Against the tabulated enthalpies of 12 reductions of gaseous halides and oxides by H₂, the mean absolute error was 0.46 eV (20% of the mean size) in ωB97M-V, 0.55 (23%) in ωB97M(2) and 0.35 (15%) in CCSD(T). So ωB97M-V missed our pass mark (0.5 eV and 15%). On the 26 reactions by which the slabs' methods were checked, the mean absolute error was 0.72 eV (21% of the mean size) in ωB97M-V, 0.85 (25%) in ωB97M(2) and 0.32 (9.4%) in CCSD(T). On the 3 that burn ligands, the mean absolute error was 1.68 eV (2.7% of the mean size) in ωB97M-V, 1.68 (2.7%) in ωB97M(2) and 0.32 (2.1%) in CCSD(T) (on the 1 that gave a value). No scored case had Rh or Ir.", "enthalpy_at_25_°C_eV": {"ωB97M-V": -2.96, "ωB97M(2)": -2.73}}}, "doses": [{"dose": "Rh(acac)3", "sum": "Rh(acac)3(g) → Rh(s) + 6 CO(g) + 21/2 H2(g) + 9 C*", "steps": [{"step": "Rh(acac)3(g) → Rh(acac)3*", "rev-vdW-DF2": [-2.83, 0.0, 3.6, 3.6, 3.5], "r²SCAN+rVV10": [-3.49, 0.0, 3.6, 3.6, 3.5], "optB88-vdW": [-2.98, 0.0, 3.6, 3.6, 3.5], "RPBE": [0.02, 0.02, -4.7, -4.6, -4.5]}, {"step": "Rh(acac)3* → Rh(CH3C(O)CHC(CH2)O)(acac)2* + H*", "rev-vdW-DF2": [-1.73, 0.41, 9.2, 9.6, 9.9], "r²SCAN+rVV10": [-2.12, 0.23, 11.2, 11.3, 11.3], "optB88-vdW": [-1.65, 0.62, 7.0, 7.8, 8.3], "RPBE": [-0.1, 1.32, -0.4, 1.7, 3.2], "bonds_at_the_saddle": "C–H 1.44 Å", "log10_prefactor": 13.2}, {"step": "Rh(CH3C(O)CHC(CH2)O)(acac)2* → Rh(acac)2* + CH3C(O)CHC(CH2)O*", "rev-vdW-DF2": [-0.88, 0.84, 6.5, 8.0, 9.0], "r²SCAN+rVV10": [-0.84, 1.09, 3.7, 5.7, 7.1], "optB88-vdW": [-0.67, 0.81, 6.7, 8.2, 9.2], "RPBE": [-1.24, 0.36, 11.6, 12.2, 12.6], "bonds_at_the_saddle": "Rh–O 2.71 Å", "log10_prefactor": 15.3}, {"step": "Rh(acac)2* → Rh(acac)* + acac*", "rev-vdW-DF2": [-0.3, 0.53, 7.8, 8.8, 9.5], "r²SCAN+rVV10": [-0.34, 0.5, 8.2, 9.1, 9.8], "optB88-vdW": [-0.27, 0.45, 8.8, 9.6, 10.2], "RPBE": [-0.4, 0.63, 6.8, 8.0, 8.8], "bonds_at_the_saddle": "Rh–O 3.05 Å", "log10_prefactor": 13.5}, {"step": "Rh(acac)* → Rh(CH3C(O)CHC(CH2)O)* + H*", "rev-vdW-DF2": [-0.56, 0.42, 9.5, 10.0, 10.4], "r²SCAN+rVV10": [-0.66, 0.42, 9.6, 10.1, 10.5], "optB88-vdW": [-0.5, 0.51, 8.6, 9.3, 9.8], "RPBE": [-0.29, 0.55, 8.2, 9.0, 9.5], "bonds_at_the_saddle": "C–H 1.44 Å", "log10_prefactor": 13.8}, {"step": "Rh(CH3C(O)CHC(CH2)O)* → Rh* + CH3C(O)CHC(CH2)O*", "rev-vdW-DF2": [0.36, 1.07, 2.0, 4.0, 5.3], "r²SCAN+rVV10": [0.38, 1.02, 2.5, 4.3, 5.7], "optB88-vdW": [0.37, 1.06, 2.1, 4.0, 5.4], "RPBE": [0.27, 1.01, 2.6, 4.5, 5.8], "bonds_at_the_saddle": "Rh–O 3.00 Å", "log10_prefactor": 13.3}, {"step": "acac* → CH3C(O)CHC(CH2)O* + H*", "rev-vdW-DF2": [-0.22, 0.56, 7.7, 8.5, 9.0], "r²SCAN+rVV10": [-0.31, 0.52, 8.1, 8.8, 9.3], "optB88-vdW": [-0.15, 0.68, 6.4, 7.4, 8.2], "RPBE": [0.04, 0.82, 4.9, 6.2, 7.1], "bonds_at_the_saddle": "C–H 1.45 Å", "log10_prefactor": 13.4}, {"step": "CH3C(O)CHC(CH2)O* → CH2C(O)CHC(CH2)O* + H*", "times": "3", "rev-vdW-DF2": [-0.23, 0.53, 8.3, 9.0, 9.6], "r²SCAN+rVV10": [-0.37, 0.48, 8.8, 9.4, 9.9], "optB88-vdW": [-0.19, 0.59, 7.7, 8.5, 9.2], "RPBE": [0.18, 0.84, 5.0, 6.4, 7.3], "bonds_at_the_saddle": "C–H 1.42 Å", "log10_prefactor": 13.7}, {"step": "CH2C(O)CHC(CH2)O* → CH2C(O)CHC(CH)O* + H*", "times": "3", "rev-vdW-DF2": [-0.08, 0.58, 8.1, 9.0, 9.6], "r²SCAN+rVV10": [-0.18, 0.55, 8.4, 9.3, 9.8], "optB88-vdW": [0.03, 0.69, 6.9, 8.0, 8.8], "RPBE": [0.11, 0.78, 6.0, 7.3, 8.1], "bonds_at_the_saddle": "C–H 1.61 Å", "log10_prefactor": 14.1}, {"step": "CH2C(O)CHC(CH)O* → CH2C(O)CHC(C)O* + H*", "times": "3", "rev-vdW-DF2": [-0.25, 0.59, 8.3, 9.2, 9.8], "r²SCAN+rVV10": [-0.29, 0.62, 8.0, 9.0, 9.6], "optB88-vdW": [-0.18, 0.69, 7.2, 8.3, 9.1], "RPBE": [-0.32, 0.57, 8.6, 9.4, 10.0], "bonds_at_the_saddle": "C–H 1.46 Å", "log10_prefactor": 14.4}, {"step": "CH2C(O)CHC(C)O* → CHC(O)CHC(C)O* + H*", "times": "3", "rev-vdW-DF2": [0.17, 0.86, 5.3, 6.6, 7.6], "r²SCAN+rVV10": [0.09, 0.85, 5.4, 6.7, 7.7], "optB88-vdW": [0.29, 0.99, 4.0, 5.6, 6.7], "RPBE": [0.39, 1.09, 2.9, 4.7, 6.0], "bonds_at_the_saddle": "C–H 1.61 Å", "log10_prefactor": 14.2}, {"step": "CHC(O)CHC(C)O* → CC(O)CHC(C)O* + H*", "times": "3", "rev-vdW-DF2": [-0.59, 0.54, 9.0, 9.8, 10.4], "r²SCAN+rVV10": [-0.66, 0.52, 9.1, 9.9, 10.4], "optB88-vdW": [-0.49, 0.62, 8.1, 9.0, 9.7], "RPBE": [-0.63, 0.51, 9.3, 10.0, 10.6], "bonds_at_the_saddle": "C–H 1.53 Å", "log10_prefactor": 14.5}, {"step": "CC(O)CHC(C)O* → CHC(C)O* + CCO*", "times": "3", "rev-vdW-DF2": [0.15, 1.38, 0.2, 2.7, 4.5], "r²SCAN+rVV10": [0.2, 1.6, -2.2, 0.8, 2.8], "optB88-vdW": [0.11, 1.29, 1.1, 3.5, 5.1], "RPBE": [-0.28, 1.0, 4.3, 6.1, 7.3], "bonds_at_the_saddle": "C–C 1.95 Å", "log10_prefactor": 14.8}, {"step": "CHC(C)O* → CCO* + CH*", "times": "3", "rev-vdW-DF2": [-0.44, 0.91, 4.3, 5.9, 7.1], "r²SCAN+rVV10": [-0.55, 0.96, 3.8, 5.5, 6.7], "optB88-vdW": [-0.31, 1.03, 3.0, 4.9, 6.2], "RPBE": [-0.28, 1.11, 2.2, 4.2, 5.6], "bonds_at_the_saddle": "C–C 1.88 Å", "log10_prefactor": 13.9}, {"step": "CCO* → CO* + C*", "times": "6", "rev-vdW-DF2": [-0.96, 0.45, 8.7, 9.5, 10.1], "r²SCAN+rVV10": [-1.08, 0.47, 8.5, 9.4, 10.0], "optB88-vdW": [-0.93, 0.45, 8.7, 9.5, 10.1], "RPBE": [-1.0, 0.44, 8.8, 9.6, 10.2], "bonds_at_the_saddle": "C–C 1.90 Å", "log10_prefactor": 13.5}, {"step": "CO* → CO(g)", "times": "6", "rev-vdW-DF2": [2.17, 2.17, -6.7, -2.8, -0.1], "r²SCAN+rVV10": [2.37, 2.37, -8.8, -4.5, -1.6], "optB88-vdW": [2.11, 2.11, -6.1, -2.3, 0.3], "RPBE": [1.76, 1.76, -2.3, 0.9, 3.0], "log10_prefactor": 16.3}, {"step": "CH* → C* + H*", "times": "3", "rev-vdW-DF2": [-0.16, 0.72, 6.8, 7.9, 8.7], "r²SCAN+rVV10": [-0.24, 0.72, 6.8, 7.9, 8.7], "optB88-vdW": [-0.09, 0.81, 5.8, 7.1, 8.0], "RPBE": [-0.11, 0.77, 6.2, 7.5, 8.3], "bonds_at_the_saddle": "C–H 1.37 Å", "log10_prefactor": 14.2}, {"step": "2 H* → H2*, with no saddle by assumption", "times": "21/2", "note": "Many starts of H2* fell apart as they relaxed on the learned potential PET-MAD, so the simulation lets it split and rejoin with no saddle, beside any path that has one. DFT didn't test that.", "reaction_energy_eV": {"rev-vdW-DF2": 0.54, "r²SCAN+rVV10": 0.6, "optB88-vdW": 0.52, "RPBE": 0.48}}, {"step": "H2* → H2(g)", "times": "21/2", "rev-vdW-DF2": [0.59, 0.59, 8.3, 9.3, 10.0], "r²SCAN+rVV10": [0.75, 0.75, 6.5, 7.8, 8.7], "optB88-vdW": [0.52, 0.52, 9.0, 9.8, 10.4], "RPBE": [0.38, 0.38, 10.5, 11.1, 11.5], "log10_prefactor": 14.4}, {"step": "Rh* → Rh(s)", "reaction_energy_eV": {"rev-vdW-DF2": -0.4, "r²SCAN+rVV10": -0.39, "optB88-vdW": -0.38, "RPBE": -0.34}}]}, {"dose": "H2", "sum": "18 H2(g) + 9 C* → 9 CH4(g)", "steps": [{"step": "H2(g) → H2*", "times": "18", "rev-vdW-DF2": [-0.59, 0.0, 5.8, 5.7, 5.7], "r²SCAN+rVV10": [-0.75, 0.0, 5.8, 5.7, 5.7], "optB88-vdW": [-0.52, 0.0, 5.8, 5.7, 5.7], "RPBE": [-0.38, 0.0, 5.8, 5.7, 5.7]}, {"step": "H2* → 2 H*, with no saddle by assumption", "times": "18", "note": "Many starts of H2* fell apart as they relaxed on the learned potential PET-MAD, so the simulation lets it split and rejoin with no saddle, beside any path that has one. DFT didn't test that.", "reaction_energy_eV": {"rev-vdW-DF2": -0.54, "r²SCAN+rVV10": -0.6, "optB88-vdW": -0.52, "RPBE": -0.48}}, {"step": "C* + H* → CH*", "times": "9", "rev-vdW-DF2": [0.16, 0.88, 4.0, 5.6, 6.7], "r²SCAN+rVV10": [0.24, 0.96, 3.1, 4.9, 6.1], "optB88-vdW": [0.09, 0.9, 3.7, 5.4, 6.5], "RPBE": [0.11, 0.88, 3.9, 5.5, 6.7], "bonds_at_the_saddle": "C–H 1.37 Å", "log10_prefactor": 13.3}, {"step": "CH* + H* → CH2*", "times": "9", "rev-vdW-DF2": [0.55, 0.77, 4.7, 6.1, 7.2], "r²SCAN+rVV10": [0.7, 0.88, 3.5, 5.2, 6.3], "optB88-vdW": [0.4, 0.73, 5.1, 6.5, 7.5], "RPBE": [0.29, 0.64, 6.1, 7.3, 8.2], "bonds_at_the_saddle": "C–H 1.49 Å", "log10_prefactor": 12.9}, {"step": "CH2* + H* → CH3*", "times": "9", "rev-vdW-DF2": [0.07, 0.48, 7.8, 8.7, 9.4], "r²SCAN+rVV10": [0.1, 0.51, 7.4, 8.4, 9.1], "optB88-vdW": [0.07, 0.49, 7.7, 8.6, 9.3], "RPBE": [0.03, 0.45, 8.0, 8.9, 9.6], "bonds_at_the_saddle": "C–H 1.68 Å", "log10_prefactor": 12.9}, {"step": "CH3* + H* → CH4*", "times": "9", "rev-vdW-DF2": [0.29, 0.75, 5.5, 6.9, 8.0], "r²SCAN+rVV10": [0.37, 0.85, 4.5, 6.1, 7.3], "optB88-vdW": [0.2, 0.73, 5.7, 7.2, 8.2], "RPBE": [0.08, 0.65, 6.6, 7.9, 8.8], "bonds_at_the_saddle": "C–H 1.56 Å", "log10_prefactor": 13.5}, {"step": "CH4* → CH4(g)", "times": "9", "rev-vdW-DF2": [0.24, 0.24, 11.2, 11.5, 11.7], "r²SCAN+rVV10": [0.36, 0.36, 9.9, 10.4, 10.8], "optB88-vdW": [0.25, 0.25, 11.1, 11.4, 11.6], "RPBE": [-0.14, 0.0, 13.0, 13.1, 13.1], "log10_prefactor": 13.6}]}]}, "competing_reactions": {"fastest_steps_of_each_reactant_and_ligand": {"Rh(acac)3*": [{"step": "Rh(acac)3* → Rh(CH3C(O)CHC(CH2)O)(acac)2* + H*", "values": "as above"}, {"step": "Rh(acac)3* → Rh(acac)2* + acac*", "note": "Its top is the highest of several saddles.", "rev-vdW-DF2": [-2.4, 1.03, 2.1, 3.8, 5.0], "r²SCAN+rVV10": [-2.65, 0.88, 3.7, 5.1, 6.2], "optB88-vdW": [-2.17, 1.08, 1.5, 3.4, 4.7], "RPBE": [-1.37, 2.02, -8.5, -5.0, -2.4], "log10_prefactor": 12.8}, {"step": "Rh(acac)3* + H* → Rh(acac)2* + Hacac*", "note": "Its top is the highest of several saddles.", "rev-vdW-DF2": [-2.14, -2.1, 0.5, 2.4], "r²SCAN+rVV10": [-2.31, 1.63, -3.2, -0.4, 1.6], "optB88-vdW": [-1.9, 1.59, -2.8, 0.0, 1.9], "RPBE": [-1.15, 2.12, -8.5, -4.8, -2.1], "log10_prefactor": 13.9}, {"step": "Rh(acac)3* → Rh(acac)3(g)", "rev-vdW-DF2": [2.83, 2.83, -9.1, -3.9, -0.2], "r²SCAN+rVV10": [3.49, 3.49, -16.1, -9.7, -5.2], "optB88-vdW": [2.98, 2.98, -10.8, -5.2, -1.4], "RPBE": [-0.02, 0.0, 13.0, 13.1, 13.1], "log10_prefactor": 21.0}], "H2*": [{"step": "H2* → 2 H*", "rev-vdW-DF2": [-0.54, 0.01, 13.0, 13.1, 13.1], "r²SCAN+rVV10": [-0.6, 0.0, 13.0, 13.1, 13.1], "optB88-vdW": [-0.52, 0.03, 13.0, 13.1, 13.1], "RPBE": [-0.48, 0.02, 13.0, 13.1, 13.1], "bonds_at_the_saddle": "H–H 1.06 Å", "log10_prefactor": 13.2}, {"step": "H2* → H2(g)", "values": "as above"}], "acac*": [{"step": "acac* → CH3C(O)CHC(CH2)O* + H*", "values": "as above"}]}, "the_precursor_alone": {"about": "One dose and purge of the precursor on the clean face at 400 °C, in rev-vdW-DF2's simulation.", "gases_given_off_less_taken_up_per_nm2": {"H2(g)": 9.9, "CO(g)": 5.7, "Rh(acac)3(g)": -0.94}, "left_on_each_nm2": {"C*": 4.1, "C2*": 2.2}, "one_of_its_routes": "Rh(acac)3(g) → Rh(s) + 6 CO(g) + 21/2 H2(g) + 9 C*", "steps": [{"step": "Rh(acac)3(g) → Rh(acac)3*", "values": "as above"}, {"step": "Rh(acac)3* → Rh(CH3C(O)CHC(CH2)O)(acac)2* + H*", "values": "as above"}, {"step": "Rh(CH3C(O)CHC(CH2)O)(acac)2* → Rh(acac)2* + CH3C(O)CHC(CH2)O*", "values": "as above"}, {"step": "Rh(acac)2* → Rh(acac)* + acac*", "values": "as above"}, {"step": "Rh(acac)* → Rh(CH3C(O)CHC(CH2)O)* + H*", "values": "as above"}, {"step": "Rh(CH3C(O)CHC(CH2)O)* → Rh* + CH3C(O)CHC(CH2)O*", "values": "as above"}, {"step": "acac* → CH3C(O)CHC(CH2)O* + H*", "values": "as above"}, {"step": "CH3C(O)CHC(CH2)O* → CH2C(O)CHC(CH2)O* + H*", "times": "3", "values": "as above"}, {"step": "CH2C(O)CHC(CH2)O* → CH2C(O)CHC(CH)O* + H*", "times": "3", "values": "as above"}, {"step": "CH2C(O)CHC(CH)O* → CH2C(O)CHC(C)O* + H*", "times": "3", "values": "as above"}, {"step": "CH2C(O)CHC(C)O* → CHC(O)CHC(C)O* + H*", "times": "3", "values": "as above"}, {"step": "CHC(O)CHC(C)O* → CC(O)CHC(C)O* + H*", "times": "3", "values": "as above"}, {"step": "CC(O)CHC(C)O* → CHC(C)O* + CCO*", "times": "3", "values": "as above"}, {"step": "CHC(C)O* → CCO* + CH*", "times": "3", "values": "as above"}, {"step": "CCO* → CO* + C*", "times": "6", "values": "as above"}, {"step": "CO* → CO(g)", "times": "6", "values": "as above"}, {"step": "CH* → C* + H*", "times": "3", "values": "as above"}, {"step": "2 H* → H2*, with no saddle by assumption", "times": "21/2", "values": "as above"}, {"step": "H2* → H2(g)", "times": "21/2", "values": "as above"}, {"step": "Rh* → Rh(s)", "values": "as above"}]}, "by_thermodynamics": {"about": "Each reactant's most favourable overall reaction by itself or with the film, whatever its rate, among the calculated solids and this network's gases, by rev-vdW-DF2's free energy at 300 °C.", "Rh(acac)3": {"reaction": "Rh(acac)3(g) → Rh(s) + 27/4 C(s) + 3 CO2(g) + 21/4 CH4(g)", "electronic energy, and free energy at 200, 300 and 400 °C with each gas at 1 bar, in eV": {"rev-vdW-DF2": [-4.12, -9.22, -10.18, -11.11], "r²SCAN+rVV10": [-3.84, -8.94, -9.89, -10.83], "optB88-vdW": [-4.01, -9.11, -10.07, -11.0], "RPBE": [-4.95, -10.05, -11.01, -11.94]}, "agreement": "The functionals agree on the sign at 300 °C, where they differ by up to 1.12 eV, or 11% of its mean size."}, "H2": "none"}, "decomposition_in_the_gas": {"method": "Single points in Gaussian bases in our DFT code, on PBE0-D3(BJ) structures, for the single steps that a search with the learned potential OrbMol-v2 found likeliest. Saddles have transition-state theory's rates, and bonds that break without one a ceiling, from rejoining at every collision. The rates are for 10 Pa of the vapour in 100 Pa of N2, and are forward ones alone, so less is lost where the products rejoin. Surfaces, chains and routes of several steps aren't counted, and can be far faster. Against 5 measured rates of silanes' and aluminium alkyls' eliminations at high pressure, the rates were off by a mean factor of 18.1 in ωB97M-V, 19.8 in PBE0-D3(BJ) and 86.0 in r²SCAN-D4. As free-energy barriers, in ωB97M-V, 8 differences between them of over 0.2 eV (0.68 on average) were 29% off, and 100% had the right sign. So ωB97M-V missed our pass mark (tenfold, with differences under 50% off and 85% right in sign). No transition metal's rate was checked, nor the slowing at low pressure. These rates aren't in the simulation.", "Rh(acac)3": {"fastest_at_400_°C": "Rh(acac)3 → Rh(acac)2 + acac", "log10 of a ceiling on the calculated channels' forward rate per second at 200, 300 and 400 °C": {"ωB97M-V": [-8.3, -3.0, 0.8], "PBE0-D3(BJ)": [-8.3, -2.9, 0.8], "r²SCAN-D4": [-11.1, -5.8, -1.7], "ωB97M(2)": [-11.8, -5.9, -1.7]}}, "H2": {"fastest_at_400_°C": "H2 → 2 H", "log10 of a ceiling on the calculated channels' forward rate per second at 200, 300 and 400 °C": {"ωB97M-V": [-39.8, -31.6, -25.8], "PBE0-D3(BJ)": [-38.0, -30.1, -24.5], "r²SCAN-D4": [-39.4, -31.3, -25.6], "ωB97M(2)": [-39.8, -31.6, -25.8], "CCSD(T)": [-40.2, -31.9, -26.1]}}}}, "simulated_growth": {"about": "Simulated every 25 °C. Growth is the metal's atoms a nm² in the last cycle, and counts from 0.15. It's unlimited, as in chemical vapour deposition, if it's over 30 or if a dose of the precursor by itself still deposits over a quarter as much after 200 to 1,900 s of it, on the shared steps, which lack any traps or routes that this cycle's add. That deposit may then still be changing, by tenfold or more. What one reactant deposits otherwise is named at about that share, and etching is a net loss of the metal. Such rates assume an endless supply of gas. Self-limited growth needn't be saturated, since the cycle may clear the residues that stop a reactant by itself. A window is where growth is self-limited, the metal's share of the deposit is within 9 at.% of the film's, the precursor doesn't go on depositing with its residues, and no foreign solid is named. One is named only if it's favoured at the end of every dose (in unlimited growth, of the precursor's), among the elements and the incomplete set of compounds, nearly all binary, that were calculated. The face also has to hold over one atom a nm² of each of its foreign elements, even if only in whole ligands, so a solid may be favoured within a window too. Of several, the one that gains most for each of its atoms is named, though another may be more stable. Wherever growth passed those tests as self-limited, up to five cycles were also run with the precursor's dose 100 times as long, and likewise with that of any co-reactant with Al or Zn. The precursor's part of a deposit is its metal, and that co-reactant's is all the rest. Unless that part was then under 4.5 atoms a nm², or under 7.5 times the usual growth, whole runs followed with the dose 10 and 100 times as long, and one that swings gives its mean. A rise from one length to the next is steep if each usual dose's length adds over 0.15 atoms a nm², and over a quarter of the usual growth. Growth doesn't count as self-limited where that part passes 45 atoms a nm² (80 for the precursor on a metal, with a co-reactant of Si or B, or with one of Al or Zn where the precursor alone deposits under 0.15) with or after a steep rise, even if it then levels off. Where the hundredfold dose gave under 45, but over 13.5 and over 22.5 times the usual growth, a dose 1,000 times as long was run too, which counts only if its own rise is steep. All those runs start from the clean face, which a longer dose can poison sooner, so a rise can be missed. The amounts are given up to 400 °C, and not for the further runs. All four functionals put every checked deposition from a halide, a carbonyl or RuO4 too far uphill, by about half of its enthalpy's mean size, so a lack of growth, or etching, may be false even where they agree.", "doubt": "In the model all sites are alike, and each fragment and top has the best place that was found, so on this face every site can act as the step's edge, and the terraces have no paths of their own. The precursor's carbon has no sink in the model's main runs, so any that stays shuts the face, and limits the growth by assumption. A lack of deposition by the precursor alone, or a window's upper end, is therefore no sign that it's stable. In the other limit, if its carbon can also become graphite with no barrier, which may be too easy, the precursor alone first goes on depositing at 200 °C in rev-vdW-DF2. Only bare C atoms and chains become graphite, so any other fragments can jam the face, and delay that by over 100 K. Near or below the simulated amounts of C*, DFT's layers rebuild the face or react, so their saturation is unsure, and a real face may go on reacting.", "rev-vdW-DF2": {"outcomes": {"50 to 75 °C": "no growth of Rh, with solid C favoured", "100 to 175 °C": "no growth of Rh", "200 to 650 °C": "self-limited growth"}, "°C": [100, 150, 200, 250, 300, 350, 400], "Rh in a cycle": [0, 0.011, 0.26, 0.87, 0.93, 0.9, 0.84], "Rh from the precursor alone, with no sink for its carbon": [0, 0, 0, 0, 0, 0, 0], "Rh from the precursor alone, if its residues can form solids, and its carbon graphite, with no barrier": [0, 0.0054, 0.21, 2.3, 20, 140, 690], "C left in broken ligands by its first dose": [12, 12, 9.3, 9.0, 9.2, 8.9, 8.5], "at_175_°C_where_the_cycles_give_no_growth": {"left_on_each_nm2": {"CO*": 8.6}, "most_limiting_step": "CO* → CO(g), in the dose and purge of Rh(acac)3. Its barrier on the bare face is 2.17 eV. Made ten times faster both ways, it raises the growth a few cycles later from 0.071 to 0.28, the most of 20 tried that pile up no residue. Over the last 20 of 200 more cycles the mean growth is 0.28 with that haste, and 0.071 without."}}, "r²SCAN+rVV10": {"outcomes": {"50 to 225 °C": "no growth of Rh", "250 to 650 °C": "self-limited growth"}, "°C": [100, 150, 200, 250, 300, 350, 400], "Rh in a cycle": [0.013, 0, 0.031, 0.49, 1.0, 1.0, 1.0], "Rh from the precursor alone, with no sink for its carbon": [0, 0, 0, 0, 0, 0, 0], "Rh from the precursor alone, if its residues can form solids, and its carbon graphite, with no barrier": [0, 0, 0.02, 0.38, 6.3, 69, 460], "earlier_cycles_that_did_grow_where_the_last_doesn't,_if_ten_or_more": {"225 °C": 13}, "C left in broken ligands by its first dose": [13, 13, 11, 9.3, 9.4, 9.5, 9.5], "at_225_°C_where_the_cycles_give_no_growth": {"left_on_each_nm2": {"CO*": 8.2, "H*": 0.12}, "most_limiting_step": "CO* → CO(g), in the dose and purge of Rh(acac)3. Its barrier on the bare face is 2.37 eV. Made ten times faster both ways, it raises the growth a few cycles later from 0.12 to 0.53, the most of 19 tried that pile up no residue. Over the last 20 of 200 more cycles the mean growth is 0.55 with that haste, and 0.12 without."}}, "optB88-vdW": {"outcomes": {"50 to 150 °C": "no growth of Rh, with solid C favoured", "175 °C": "no growth of Rh", "200 to 650 °C": "self-limited growth"}, "°C": [100, 150, 200, 250, 300, 350, 400], "Rh in a cycle": [0, 0.035, 0.34, 0.96, 1.0, 0.97, 0.9], "Rh from the precursor alone, with no sink for its carbon": [0, 0, 0, 0, 0, 0, 0], "Rh from the precursor alone, if its residues can form solids, and its carbon graphite, with no barrier": [0, 0.016, 0.3, 3.2, 31, 210, 1100], "C left in broken ligands by its first dose": [13, 12, 9.1, 9.0, 9.1, 8.8, 8.3], "at_175_°C_where_the_cycles_give_no_growth": {"left_on_each_nm2": {"CO*": 7.7}, "most_limiting_step": "CO* → CO(g), in the dose and purge of Rh(acac)3. Its barrier on the bare face is 2.11 eV. Made ten times faster both ways, it raises the growth a few cycles later from 0.12 to 0.39, the most of 18 tried that pile up no residue. Over the last 20 of 200 more cycles the mean growth is 0.38 with that haste, and 0.12 without."}}, "RPBE": {"outcomes": {"50 to 650 °C": "no growth of Rh"}, "°C": [100, 150, 200, 250, 300, 350, 400], "Rh in a cycle": [0, 0, 0, 0, 0, 0, 0], "Rh from the precursor alone, with no sink for its carbon": [0, 0, 0, 0, 0, 0, 0], "Rh from the precursor alone, if its residues can form solids, and its carbon graphite, with no barrier": [0, 0, 0, 0, 0, 0, 0], "C left in broken ligands by its first dose": [0, 0, 0, 0, 0, 0, 0], "at_400_°C_where_the_cycles_give_no_growth": {"left_on_each_nm2": {"Rh*": 0.079}}}, "rev-vdW-DF2, if every adsorbate crowds every other": {"50 to 125 °C": "no growth of Rh, with solid C favoured", "150 to 175 °C": "no growth of Rh", "200 to 475 °C": "self-limited growth", "500 to 650 °C": "self-limited growth, with solid C favoured"}}, "one_simulated_cycle": {"about": "Cycle 3 of rev-vdW-DF2's simulation at 300 °C, on each nm². Only the largest amounts are given.", "doses": [{"dose": "Rh(acac)3", "gases_given_off_less_taken_up": {"H2(g)": 9.8, "CO(g)": 5.6, "Rh(acac)3(g)": -0.93}, "left_after_its_purge": {"C*": 7.1, "C2*": 1.1}}, {"dose": "H2", "gases_given_off_less_taken_up": {"H2(g)": -17, "CH4(g)": 8.4, "C2H4(g)": 0.011}, "left_after_its_purge": {"C*": 0.77}}]}, "simulated_window_up_to_400_°C": {"rev-vdW-DF2": "200 to 400 °C", "r²SCAN+rVV10": "250 to 400 °C", "optB88-vdW": "200 to 400 °C", "RPBE": "none", "agreement": "The functionals disagree on whether there is one.", "rev-vdW-DF2, if every adsorbate crowds every other": "200 to 400 °C", "what the precursor's own deposition leaves of each window if its carbon can also become graphite with no barrier": {"rev-vdW-DF2": "none", "r²SCAN+rVV10": "none", "optB88-vdW": "none"}, "caveat": "Within rev-vdW-DF2's window, a long dose of the precursor by itself favours solid C. It might go on decomposing on that solid, which the model can't show, so a real window may end far lower.", "solids_within_a_cycle": "At 300 °C rev-vdW-DF2 favours solid C after Rh(acac)3, by 0.71 eV an atom. The model keeps such atoms on top, for another dose to remove, so a real film may be less pure, or that solid."}}